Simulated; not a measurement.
{"formula": "MgZrMoO6", "space_group": "P4_2nm", "property": "electric field gradients and quadrupole couplings", "method": {"name": "r²SCAN", "program": "dft", "known_error": "In our tests on 74 crystals, 83 quadrupole couplings of various elements lay typically 10% from the measured ones, and within 25% four times in five, though small ones can be far off."}, "notes": ["The gradients are for atoms at rest. Vzz is the tensor's principal value of largest size. A coupling is the size of eQVzz/h, for the isotope's tabulated quadrupole moment Q (Stone, IAEA, INDC(NDS)-0833, 2021). A site's number counts its element's sites in the structure's order.", "The remaining notes are on the crystal's structure and ground state.", "The gap in r²SCAN is typically 20 to 30% too narrow, by our tests."], "caution": "Some of these results are doubtful; see the notes after them.", "values": {"sites": {"Mg": {"Vzz_1e21_V_per_m2": 0.31, "asymmetry": 0.1, "Vzz_axis": "at right angles to c", "isotope": "25Mg", "quadrupole_coupling_size_MHz": 1.49, "highest_NQR_line_MHz": 0.446}, "Zr": {"Vzz_1e21_V_per_m2": 5.01, "asymmetry": 0.36, "isotope": "91Zr", "quadrupole_coupling_size_MHz": 21.3, "highest_NQR_line_MHz": 6.25}, "Mo": {"Vzz_1e21_V_per_m2": -3.59, "asymmetry": 0.31, "isotope": "95Mo", "quadrupole_coupling_size_MHz": 1.91, "highest_NQR_line_MHz": 0.562}, "O1": {"Vzz_1e21_V_per_m2": -1.42, "asymmetry": 0.64, "isotope": "17O", "quadrupole_coupling_size_MHz": 0.879, "highest_NQR_line_MHz": 0.247}, "O2": {"Vzz_1e21_V_per_m2": -1.21, "asymmetry": 0.89, "isotope": "17O", "quadrupole_coupling_size_MHz": 0.751, "highest_NQR_line_MHz": 0.202}, "O3": {"Vzz_1e21_V_per_m2": 2.69, "asymmetry": 0.43, "isotope": "17O", "quadrupole_coupling_size_MHz": 1.66, "highest_NQR_line_MHz": 0.483}}}, "structure": {"cell": {"a": 4.747, "c": 9.249}, "sites": [["Mg", "2a", 0, 0, 0], ["Zr", "2a", 0, 0, 0.332], ["Mo", "2a", 0, 0, 0.6672], ["O", "4c", 0.1907, 0.1907, 0.5159], ["O", "4c", 0.1907, 0.1907, 0.8224], ["O", "4c", 0.2125, 0.2125, 0.1694]], "relaxed_in": "r²SCAN", "starting_structure": "a calculated one from the Alexandria database"}, "ground_state": {"method": "r²SCAN", "program": "dft", "energy_above_hull_meV_per_atom": 105, "magnetic_order": "none"}, "notes_on_the_results": {"notes": ["Among the atoms of Mg, Vzz lies along 2 different directions.", "Where the asymmetry is near 1, Vzz's sign and axis say little."]}, "run_times": {"this_property": ["r²SCAN single point with electric field gradients (18 atoms, 192 k-points): 22 s on 4 vCPUs (AMD EPYC)."]}}